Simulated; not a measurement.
{"formula": "HgCdTe2", "space_group": "P-4m2", "property": "barrier to an ion's migration", "of": {"ion": "Cd", "charge": 2, "mechanism": "vacancy", "path": "the easiest"}, "method": {"name": "r²SCAN+rVV10 in a supercell, on paths from nudged elastic bands in the learned potential PET-MAD", "program": "The DFT code, with UPET 0.3.1 and ASE 3.30 for the paths", "known_error": "For doubly charged ions in crystals without moments we have compared only four barriers with measurements, which plain r²SCAN missed by 0.1 to 0.3 eV, three of them too low."}, "notes": ["The barrier is the least energy, above the lowest form of one isolated vacancy, at which the hops that were found join into an endless path. The energy to make the vacancy, its binding to other defects, and zero-point motion are left out.", "The supercell has 64 atoms and repeats every 13.1 Å, with the crystal's lattice held. The vacancy is made by removing Cd²⁺, against a uniform background charge, so no polaron goes with it.", "The potential's own values and the size corrections come from structures that the learned potential PET-MAD relaxed and DFT didn't. The potential was trained on r²SCAN, and has no notion of charge.", "Each energy has its own size correction, for the strain between the defect and its periodic copies, which the potential finds in a cell of 320 atoms. By a sum over point charges, the charge's interaction with its copies makes the barrier too high by about 0.5 eV divided by the static permittivity, which wasn't calculated.", "The search follows a limited number of forms and hops, and can miss a lower path.", "Fixed settings of the search for hops, unless a run says otherwise: BFGS relaxes the defect's forms to 0.015 eV/Å or for 150 steps, whichever comes first. A band starts with 5 to 9 images between its ends, and has springs of 1 eV/Å² and the improved tangent. FIRE moves it to 0.3 eV/Å or for 25 steps, and then, with its top image climbing and looser limits for the others, to 0.04 eV/Å or for 80 steps. A band that passes a resting place is split there. A top image that hasn't settled is then moved on its own, by BFGS. A hop is given up if its ends relax to other places, if over 0.12 eV/Å is left on its top image, or if an atom jumps over 2.2 Å between images. In a larger cell BFGS relaxes each form and saddle to 0.01 eV/Å or for 110 steps, with a saddle kept from moving along its band. Any band still running 120 minutes into the search is stopped, and so is any relaxation at 180 minutes.", "Fixed settings of DFT's correction of a hop: it takes up to 10 quasi-Newton steps, which start from the potential's force constants and move no atom over 0.2 Å. They end once the next is predicted to change the energy by under 0.02 eV, or 0.06 after the last that is allowed, and that change is added. A saddle whose first forces reach 0.15 eV/Å (rms) is also tested by a step off it, if any step is left.", "The values leave out spin–orbit coupling.", "The remaining notes are on the crystal's structure and ground state.", "The ground state's two gaps alone don't show whether spin–orbit coupling has inverted the bands.", "With spin–orbit coupling a gap in r²SCAN+rVV10 is usually too narrow, unless the bands are inverted, so it needn't be nearer the real one than the gap without."], "caution": "Some of these results are doubtful; see the notes after them.", "values": {"barrier_eV": 0.99, "path_crosses_the_crystal": "in the ab plane", "hops_calculated_in_DFT": [{"between": "two Cd sites", "length_Å": 4.61, "direction": "along a", "saddle_above_the_lowest_form_eV": 0.99}], "neighbours_of_the_moving_ion": {"at_the_limiting_saddle": "3 Te at 2.74 to 2.97 Å, 2 more Te at 3.36 Å and 2 Hg at 3.65 Å", "nearest_other_atom_there": "Te at 4.09 Å", "nearest_Te_there_had_they_not_moved": "2.40 to 3.13 Å", "nearest_Te_when_it_is_on_its_lattice_site": "4 at 2.82 Å"}, "size_correction_in_the_barrier_eV": -0.02, "by_the_learned_potential_alone": {"barrier_eV": 1.08, "energies_along_the_limiting_hop_without_size_correction_eV": [0.0, 0.14, 0.52, 0.96, 1.1, 1.05, 0.93, 0.68, 0.36, 0.11, 0.0], "limiting_hop_bows_by_Å": 0.8}}, "structure": {"cell": {"a": 4.615, "c": 6.511}, "sites": [["Hg", "1a", 0, 0, 0], ["Cd", "1c", 0.5, 0.5, 0.5], ["Te", "2g", 0, 0.5, 0.2511]], "relaxed_in": "r²SCAN+rVV10", "starting_structure": "an ordered model of a disordered alloy, made by putting other elements into a structure from the Materials Project or the Crystallography Open Database and relaxing it with the learned potential PET-OMat"}, "ground_state": {"method": "r²SCAN+rVV10", "program": "dft", "energy_above_hull_meV_per_atom": 5, "magnetic_order": "none"}, "notes_on_the_results": {"notes": ["For the vacancy, DFT's energy is that of a structure which the potential relaxed and DFT didn't, since DFT's forces on it were already small.", "On the potential's vacancy and saddle, r²SCAN+rVV10 found forces of 0.05 eV/Å (rms). Relaxing the saddle in r²SCAN+rVV10 moved atoms by up to 0.13 Å. That took 1 step for the saddle.", "Joining hops into one network in all three directions takes 1.08 eV, by a calculation that rests partly on structures which only the potential relaxed. The 1.08 eV is by Cd's own sites alone, and a path by way of Hg's is probably lower.", "To the potential this lattice is squeezed, with a mean pressure of 0.8 GPa, which can shift its own values.", "In the supercell the potential has 1.10 eV for the saddle that limits its own easiest path, and on the same structures, with no atom moved, a second potential, PET-OMat, has 1.00 eV.", "The remaining notes are on the crystal's structure and ground state.", "In r²SCAN+rVV10, a gap as narrow as this crystal's is often half the real one, or less."]}, "run_times": {"this_property": ["The learned potential PET-MAD, relaxations and nudged elastic bands for a vacancy's hops (63 atoms, at least 5 paths, minima and saddles relaxed again with 319 atoms): 3.9 min on 16 vCPUs (AMD EPYC).", "The learned potential PET-MAD, finite-difference Hessian to precondition DFT's steps, 2 runs (63 atoms): 40 to 41 s each on 4 vCPUs (AMD EPYC).", "r²SCAN+rVV10 single point, 3 runs (63 atoms, 4 k-points, charged cell): 32 to 35 s each on 16 vCPUs (AMD EPYC), summing to 99 s.", "Together these used 94 vCPU-minutes."]}}